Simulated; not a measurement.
{"formula": "Ti3Ta2Al3", "space_group": "Immm", "property": "Bader charges", "method": {"name": "r²SCAN, with Bader's analysis of the density", "program": "our DFT code", "known_error": "In our tests on over 100 crystals, our DFT code's and VASP's mean charges of an element differed by 0.01 e in the median, and by about 0.3 e at most, in perchlorates, where our DFT code's match a calculation with all the electrons."}, "notes": ["Sites are numbered by element in the order of the structure's list, and are given only where an element's atoms differ by 0.05 e or more.", "A Bader charge is not an oxidation state: in a salt it's usually smaller, and in an alloy it also counts how the atoms share the space.", "Our own script averages the atoms' charges, and gives any maximum of the density on a bond between two like atoms of a non-metal or metalloid to those atoms.", "Electrons between the atoms, as in an electride, count as an atom's unless the density has a maximum there.", "The values leave out spin–orbit coupling.", "The remaining notes are on the crystal's structure and ground state.", "r²SCAN can give a metal moments that are too large, or that the real one lacks, and can choose the wrong order."], "caution": "The crystal's structure or ground state is in some doubt; see the notes after the results.", "values": {"mean_charges_e": {"Ti": 0.84, "Ta": -0.43, "Al": -0.55}, "charges_of_unlike_sites_e": {"Ti1": 0.7, "Ti2": 0.91, "Al1": -0.83, "Al2": -0.42}, "mean_basin_volumes_Å3": {"Ti": 12.6, "Ta": 20.7, "Al": 18.0}}, "structure": {"cell": {"a": 3.948, "b": 4.041, "c": 16.694}, "sites": [["Ti", "2a", 0, 0, 0], ["Ti", "4j", 0.5, 0, 0.1193], ["Ta", "4i", 0, 0, 0.2461], ["Al", "2c", 0.5, 0.5, 0], ["Al", "4j", 0.5, 0, 0.3754]], "relaxed_in": "r²SCAN", "starting_structure": "a calculated one from the Alexandria database"}, "ground_state": {"method": "r²SCAN", "program": "our DFT code", "energy_above_hull_meV_per_atom": 57, "magnetic_order": "antiferromagnetic", "kind_of_order_is_decided_in_this_method": false}, "notes_on_the_results": {"notes": ["The remaining notes are on the crystal's structure and ground state.", "The magnetic order is undecided, since the lowest states are too close to rank with confidence."]}, "run_times": {"this_property": ["Our DFT code, r²SCAN single point with Bader charges (16 atoms, 400 k-points, spin-polarised): 83 s on 16 vCPUs (AMD EPYC)."]}}